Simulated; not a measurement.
{"formula": "Sc4MgZnGa2", "space_group": "R-3m", "property": "electric field gradients and quadrupole couplings", "method": {"name": "r²SCAN", "program": "dft", "known_error": "In our tests on 74 crystals, 83 quadrupole couplings of various elements lay typically 10% from the measured ones, and within 25% four times in five, though small ones can be far off."}, "notes": ["The gradients are for atoms at rest. Vzz is the tensor's principal value of largest size. A coupling is the size of eQVzz/h, for the isotope's tabulated quadrupole moment Q (Stone, IAEA, INDC(NDS)-0833, 2021). A site's number counts its element's sites in the structure's order."], "caution": "Some of these results are doubtful; see the notes after them.", "values": {"sites": {"Sc1": {"Vzz_1e21_V_per_m2": 0.4, "asymmetry": 0.0, "isotope": "45Sc", "quadrupole_coupling_size_MHz": 2.11, "highest_NQR_line_MHz": 0.452}, "Sc2": {"Vzz_1e21_V_per_m2": -0.62, "asymmetry": 0.0, "isotope": "45Sc", "quadrupole_coupling_size_MHz": 3.3, "highest_NQR_line_MHz": 0.708}, "Mg": {"Vzz_1e21_V_per_m2": -0.4, "asymmetry": 0.0, "isotope": "25Mg", "quadrupole_coupling_size_MHz": 1.94, "highest_NQR_line_MHz": 0.581}, "Zn": {"Vzz_1e21_V_per_m2": 1.15, "asymmetry": 0.0, "isotope": "67Zn", "quadrupole_coupling_size_MHz": 3.38, "highest_NQR_line_MHz": 1.01}, "Ga": {"Vzz_1e21_V_per_m2": 0.57, "asymmetry": 0.0, "Vzz_axis": "along c (towards a neighbouring Sc)", "isotope": "69Ga", "quadrupole_coupling_size_MHz": 2.37, "highest_NQR_line_MHz": 1.18}}}, "structure": {"cell": {"a": 4.776, "c": 23.456}, "sites": [["Sc", "6c", 0, 0, 0.1303], ["Sc", "6c", 0, 0, 0.3812], ["Mg", "3a", 0, 0, 0], ["Zn", "3b", 0, 0, 0.5], ["Ga", "6c", 0, 0, 0.2564]], "relaxed_in": "r²SCAN", "starting_structure": "a calculated one from the Alexandria database"}, "ground_state": {"method": "r²SCAN", "program": "dft", "energy_above_hull_meV_per_atom": 27, "magnetic_order": "none"}, "notes_on_the_results": {"notes": ["By Löwdin's projections, Ga's p orbital along the axis of Vzz holds 1.04 electrons, and the two across it 1.05 each on average. These counts move charge from anions to cations, so they compare only between sites with like neighbours, and to about 0.03 electron. In our tests an imbalance of under 0.2 electron followed the gradient poorly.", "At Sc1, Sc2, Mg and Zn, a coarser mesh of k-points may change the gradient by up to a quarter, or by 0.04 × 10²¹ V/m² where it is small."]}, "run_times": {"this_property": ["r²SCAN single point with electric field gradients, 2 runs (8 atoms): 7 s (1,323 k-points) and 15 s (2,916 k-points) on 16 vCPUs (AMD EPYC).", "r²SCAN single point (8 atoms, 784 k-points): 18 s on 4 vCPUs (AMD EPYC).", "Together these used 7.1 vCPU-minutes."]}}